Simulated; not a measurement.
{"material": "amorphous Mg₁O₀.₇₃N₀.₁₈ on InAlAs₂", "family": "amorphous insulators on silicon, germanium and other cubic channels", "design": {"channel": "InAlAs2", "host": "Mg", "guest": null, "share": 0.3, "nitrogen": 0.2}, "what": "one periodic stack of amorphous Mg₁O₀.₇₃N₀.₁₈ and InAlAs₂(001), with two interfaces", "formula": "Al24In24Mg98As40N20O80", "method": "A stack is periodic, with two abrupt interfaces on InAlAs₂(001), and has no native oxide, interlayer, hydrogen or fixed charge. Both of the channel's faces end in Al and In. The insulator has just enough extra anions to take the electrons of the faces' cut bonds. The channel is an unstrained, ordered cell of eight atoms, and not a random alloy. The insulator was melted and quenched between the faces by the learned potential PET-MAD, with every mass set to 25 u, under restraints that keep the channel whole, its back bonds free of anions, the anions apart and the film unpolarised. Then r²SCAN relaxed it for up to about eight steps at one k-point, with the channel's inner planes held, and lined up the two sides by the potentials at their atoms. The insulator's edges are medians over 6 cells of the glass alone, which PET-MAD quenched and r²SCAN relaxed. They are from PBE0 with 1/ε∞ of exact exchange, in one snapshot of PET-MAD's zero-point and 300 K vibrations. The channel's edges are HSE06's at r²SCAN's lattice, with the valence edge raised as spin–orbit coupling raises r²SCAN's. The code is our DFT code, but for the channel's lattice and spin–orbit shift and the glass's ε∞, which are VASP's.", "check_against_measurements": {"summary": "This method failed its check, against internal photoemission from one group on 12 channels and photoemission from seven groups on silicon. Between channels, a change in the insulator's conduction edge over the channel's valence edge was 0.68 eV off (root mean square), where 0.5 was allowed and predicting no change gives 0.70. A change of insulator was 0.69 eV off for electrons, against 0.64, and 0.87 for holes, against 0.92. Without silica, both were about twice as far off as predicting no change. Against internal photoemission, the conduction edges of insulators other than silica lay 0.5 eV too low on silicon, on average, and 0.5 eV too high on germanium. Barriers for holes were 0.7 eV too high on average, and Al₂O₃'s and HfO₂'s on silicon 0.9 to 2.3 eV too high. Nine of the alloy channels weren't compared, SiGe among them. The channel's gap, which the barrier for electrons subtracts, is unchecked, as are the density, the permittivity and the bonds.", "properties": {}}, "caveats": ["The potential feels no long-range field, and it sets where the ions near the interface end up, and so the interface's dipole. Melting eight pairs again in r²SCAN moved their mean barriers by up to 0.7 eV, and the standard errors leave that out.", "A stack has a gap if r²SCAN gives it over 0.3 eV at its one k-point. The others are averaged in, and the mean is unsound if they are the majority.", "By our own rule, a cell is partly crystallised if its cations' strongest Bragg peak is over half a perfect crystal's. Glassy ones have 0.15 to 0.4 of it, and some lie between.", "The hybrid's gaps of these glasses can miss those of real films by about 2 eV either way. Silica's is 9.9 eV against a measured 8.9 (Afanas'ev and Stesmans, 2000)."], "this_stack": {"electron_barrier_ev": 0.854, "hole_barrier_ev": 1.605, "r2scan_gap_at_one_k_point_ev": 1.288}, "mean_of_all_stacks": {"electron_barrier_ev": 0.876, "hole_barrier_ev": 1.582, "percent_with_a_gap": 100.0}, "partly_crystallised": false, "strongest_bragg_peak_of_the_cations": 0.19, "mean_atom_of_the_channel_faces": {"bonds_to_insulator_anions": 1.875, "bonds_to_insulator_cations": 0.688, "bonds_along_the_face": 0.0, "share_with_under_four_bonds": 0.062}, "largest_force_left_ev_angstrom": 0.041, "quench_ps": 14.4, "structure_from_learned_potential": {"lattice_angstrom": [[11.771, 0.0, 0.0], [0.0, 11.771, 0.0], [0.0, 0.0, 34.657]], "sites_fractional": [["Al", 0.9745, 0.0005, 0.426], ["In", 0.2704, 0.2731, 0.4113], ["Al", 0.9766, 0.4924, 0.4298], ["In", 0.2755, 0.7859, 0.4143], ["Al", 0.47, 0.9869, 0.4347], ["In", 0.7563, 0.2753, 0.434], ["Al", 0.4581, 0.463, 0.4291], ["In", 0.7777, 0.7856, 0.416], ["As", 0.0974, 0.3742, 0.3822], ["As", 0.3938, 0.117, 0.3826], ["As", 0.1012, 0.8781, 0.3821], ["As", 0.3892, 0.621, 0.3844], ["As", 0.6044, 0.3702, 0.3847], ["As", 0.8762, 0.1411, 0.3845], ["As", 0.5985, 0.8818, 0.3853], ["As", 0.8875, 0.6254, 0.3814], ["Al", 0.994, 0.2473, 0.339], ["In", 0.2483, 0.9997, 0.3396], ["Al", 0.9991, 0.7463, 0.3383], ["In", 0.244, 0.4991, 0.3405], ["Al", 0.5047, 0.2486, 0.3394], ["In", 0.7461, 0.0059, 0.3424], ["Al", 0.5023, 0.7507, 0.34], ["In", 0.7431, 0.4962, 0.3417], ["As", 0.1142, 0.125, 0.2972], ["As", 0.3858, 0.375, 0.2972], ["As", 0.1142, 0.625, 0.2972], ["As", 0.3858, 0.875, 0.2972], ["As", 0.6142, 0.125, 0.2972], ["As", 0.8858, 0.375, 0.2972], ["As", 0.6142, 0.625, 0.2972], ["As", 0.8858, 0.875, 0.2972], ["Al", 0.0, 0.0, 0.2547], ["In", 0.25, 0.25, 0.2547], ["Al", 0.0, 0.5, 0.2547], ["In", 0.25, 0.75, 0.2547], ["Al", 0.5, 0.0, 0.2547], ["In", 0.75, 0.25, 0.2547], ["Al", 0.5, 0.5, 0.2547], ["In", 0.75, 0.75, 0.2547], ["As", 0.1142, 0.375, 0.2123], ["As", 0.3858, 0.125, 0.2123], ["As", 0.1142, 0.875, 0.2123], ["As", 0.3858, 0.625, 0.2123], ["As", 0.6142, 0.375, 0.2123], ["As", 0.8858, 0.125, 0.2123], ["As", 0.6142, 0.875, 0.2123], ["As", 0.8858, 0.625, 0.2123], ["Al", 0.0, 0.25, 0.1698], ["In", 0.25, 0.0, 0.1698], ["Al", 0.0, 0.75, 0.1698], ["In", 0.25, 0.5, 0.1698], ["Al", 0.5, 0.25, 0.1698], ["In", 0.75, 0.0, 0.1698], ["Al", 0.5, 0.75, 0.1698], ["In", 0.75, 0.5, 0.1698], ["As", 0.1142, 0.125, 0.1274], ["As", 0.3858, 0.375, 0.1274], ["As", 0.1142, 0.625, 0.1274], ["As", 0.3858, 0.875, 0.1274], ["As", 0.6142, 0.125, 0.1274], ["As", 0.8858, 0.375, 0.1274], ["As", 0.6142, 0.625, 0.1274], ["As", 0.8858, 0.875, 0.1274], ["Al", 0.0042, 0.005, 0.0825], ["In", 0.2448, 0.2542, 0.0825], ["Al", 0.0035, 0.4976, 0.0827], ["In", 0.255, 0.7429, 0.085], ["Al", 0.5007, 0.0016, 0.0857], ["In", 0.7522, 0.2474, 0.0826], ["Al", 0.4982, 0.5006, 0.0861], ["In", 0.7535, 0.7477, 0.0876], ["As", 0.1247, 0.3894, 0.0346], ["As", 0.3739, 0.1125, 0.0441], ["As", 0.1319, 0.8808, 0.0431], ["As", 0.3971, 0.6262, 0.0416], ["As", 0.6025, 0.3709, 0.0428], ["As", 0.8928, 0.1334, 0.0336], ["As", 0.624, 0.8767, 0.0467], ["As", 0.8836, 0.6265, 0.0413], ["Al", 0.9981, 0.2791, 0.9871], ["In", 0.3011, 0.9533, 0.9954], ["Al", 0.0038, 0.769, 0.0041], ["In", 0.3282, 0.4832, 0.9873], ["Al", 0.4712, 0.2401, 0.0005], ["In", 0.7815, 0.9603, 0.0019], ["Al", 0.5176, 0.76, 0.9996], ["In", 0.6914, 0.548, 0.0108], ["Mg", 0.315, 0.3146, 0.6393], ["Mg", 0.6012, 0.6374, 0.4865], ["Mg", 0.234, 0.2115, 0.9408], ["Mg", 0.1904, 0.7626, 0.7537], ["Mg", 0.1452, 0.5222, 0.6293], ["Mg", 0.4397, 0.2878, 0.9099], ["Mg", 0.2712, 0.7572, 0.8452], ["O", 0.8317, 0.9418, 0.6158], ["O", 0.038, 0.7864, 0.7317], ["Mg", 0.4407, 0.1645, 0.5866], ["Mg", 0.0496, 0.3807, 0.6953], ["N", 0.3512, 0.3708, 0.4531], ["N", 0.6912, 0.2681, 0.4905], ["Mg", 0.512, 0.574, 0.6964], ["Mg", 0.2066, 0.4525, 0.4777], ["Mg", 0.3919, 0.0094, 0.7347], ["O", 0.8839, 0.3109, 0.7898], ["O", 0.0456, 0.7656, 0.6046], ["O", 0.8336, 0.6774, 0.9108], ["Mg", 0.5817, 0.1456, 0.5183], ["Mg", 0.7419, 0.2246, 0.798], ["Mg", 0.6764, 0.0955, 0.7313], ["Mg", 0.7712, 0.9149, 0.8306], ["O", 0.3369, 0.8282, 0.7333], ["Mg", 0.1911, 0.4418, 0.5564], ["Mg", 0.6926, 0.2572, 0.962], ["O", 0.4514, 0.6848, 0.6603], ["O", 0.2848, 0.2929, 0.8889], ["Mg", 0.5247, 0.6213, 0.8586], ["Mg", 0.8886, 0.991, 0.4975], ["O", 0.9146, 0.869, 0.8102], ["O", 0.3424, 0.9179, 0.4501], ["O", 0.7186, 0.7397, 0.4685], ["O", 0.6646, 0.5812, 0.6669], ["O", 0.2726, 0.5879, 0.7615], ["Mg", 0.2522, 0.0518, 0.5663], ["O", 0.947, 0.2609, 0.7095], ["Mg", 0.4105, 0.6989, 0.7672], ["Mg", 0.7847, 0.4317, 0.5025], ["Mg", 0.5722, 0.8232, 0.7221], ["O", 0.2977, 0.8937, 0.642], ["N", 0.0989, 0.0354, 0.6681], ["Mg", 0.6033, 0.434, 0.6432], ["O", 0.8745, 0.9738, 0.7136], ["O", 0.2028, 0.8154, 0.5112], ["Mg", 0.8859, 0.7786, 0.6243], ["Mg", 0.8001, 0.0178, 0.91], ["Mg", 0.5187, 0.2299, 0.6802], ["N", 0.9735, 0.9702, 0.8979], ["Mg", 0.0772, 0.5859, 0.8653], ["Mg", 0.0764, 0.1656, 0.5078], ["O", 0.0956, 0.9901, 0.5801], ["O", 0.886, 0.6949, 0.6747], ["O", 0.2148, 0.4856, 0.8382], ["Mg", 0.5328, 0.3542, 0.4931], ["O", 0.8147, 0.3777, 0.5572], ["Mg", 0.6928, 0.7578, 0.9314], ["O", 0.6827, 0.9751, 0.8721], ["Mg", 0.9592, 0.7242, 0.7846], ["Mg", 0.9415, 0.1287, 0.6744], ["Mg", 0.1092, 0.6666, 0.4966], ["O", 0.3788, 0.721, 0.5799], ["O", 0.5155, 0.4054, 0.6972], ["O", 0.5614, 0.7361, 0.8958], ["Mg", 0.1869, 0.6584, 0.9316], ["Mg", 0.5359, 0.5282, 0.9346], ["O", 0.8682, 0.4187, 0.4525], ["O", 0.4013, 0.6628, 0.824], ["Mg", 0.1222, 0.5279, 0.7883], ["N", 0.9676, 0.562, 0.8163], ["O", 0.2444, 0.0915, 0.5119], ["Mg", 0.3131, 0.7627, 0.6769], ["N", 0.8711, 0.433, 0.8845], ["O", 0.1182, 0.5006, 0.917], ["O", 0.5532, 0.9785, 0.7404], ["Mg", 0.2899, 0.4679, 0.8948], ["Mg", 0.127, 0.8983, 0.6295], ["N", 0.0584, 0.2068, 0.9456], ["Mg", 0.0524, 0.5157, 0.9722], ["O", 0.9966, 0.4888, 0.6579], ["Mg", 0.3311, 0.6996, 0.5268], ["Mg", 0.0303, 0.637, 0.6945], ["N", 0.2753, 0.1641, 0.611], ["N", 0.3499, 0.5944, 0.9355], ["N", 0.7097, 0.152, 0.6767], ["O", 0.149, 0.7807, 0.8067], ["Mg", 0.229, 0.5113, 0.7136], ["Mg", 0.6121, 0.1268, 0.8717], ["O", 0.7236, 0.581, 0.5225], ["O", 0.0512, 0.5041, 0.7365], ["Mg", 0.0805, 0.8367, 0.5529], ["Mg", 0.8156, 0.7262, 0.5156], ["O", 0.8561, 0.9237, 0.4428], ["Mg", 0.6671, 0.6869, 0.7903], ["O", 0.4756, 0.1202, 0.9065], ["N", 0.5615, 0.6606, 0.7439], ["O", 0.5459, 0.4991, 0.4668], ["O", 0.1634, 0.2719, 0.7833], ["Mg", 0.8989, 0.9933, 0.7716], ["O", 0.6642, 0.5677, 0.8324], ["Mg", 0.5472, 0.018, 0.9503], ["Mg", 0.4181, 0.9215, 0.513], ["Mg", 0.0077, 0.2296, 0.7627], ["O", 0.771, 0.3857, 0.6381], ["O", 0.2198, 0.3538, 0.694], ["Mg", 0.4708, 0.2083, 0.7921], ["O", 0.4845, 0.4581, 0.8822], ["O", 0.0491, 0.479, 0.5828], ["O", 0.3329, 0.1215, 0.7718], ["Mg", 0.726, 0.5179, 0.5743], ["O", 0.3686, 0.8776, 0.8776], ["O", 0.1962, 0.6346, 0.6772], ["O", 0.7517, 0.0532, 0.7888], ["O", 0.9797, 0.7178, 0.5272], ["Mg", 0.5915, 0.9873, 0.7939], ["N", 0.5157, 0.2837, 0.6243], ["Mg", 0.3724, 0.0525, 0.8653], ["N", 0.4422, 0.8699, 0.9702], ["O", 0.5799, 0.156, 0.982], ["Mg", 0.6805, 0.2158, 0.6196], ["Mg", 0.5488, 0.8708, 0.8628], ["Mg", 0.9245, 0.3661, 0.6024], ["O", 0.5382, 0.0101, 0.4799], ["O", 0.93, 0.4045, 0.9672], ["O", 0.7401, 0.175, 0.9162], ["O", 0.4997, 0.0778, 0.8286], ["O", 0.6601, 0.2731, 0.8456], ["O", 0.0449, 0.2725, 0.8604], ["Mg", 0.9422, 0.3807, 0.836], ["Mg", 0.7898, 0.3151, 0.6924], ["Mg", 0.9669, 0.7945, 0.9201], ["O", 0.6906, 0.8346, 0.6842], ["O", 0.8108, 0.694, 0.757], ["Mg", 0.8909, 0.472, 0.7645], ["Mg", 0.5421, 0.7043, 0.5638], ["Mg", 0.3935, 0.5953, 0.6142], ["O", 0.2317, 0.5681, 0.518], ["Mg", 0.4201, 0.8677, 0.6022], ["Mg", 0.1914, 0.3143, 0.8402], ["N", 0.1313, 0.7588, 0.8877], ["Mg", 0.2065, 0.9225, 0.8995], ["Mg", 0.2697, 0.2326, 0.7319], ["N", 0.4598, 0.2653, 0.5358], ["N", 0.3794, 0.3173, 0.9666], ["O", 0.6127, 0.2281, 0.7596], ["O", 0.9222, 0.1208, 0.534], ["Mg", 0.0481, 0.8708, 0.845], ["Mg", 0.7213, 0.6051, 0.7194], ["Mg", 0.8469, 0.8048, 0.7133], ["O", 0.196, 0.0456, 0.854], ["Mg", 0.7018, 0.9439, 0.5771], ["O", 0.5926, 0.8277, 0.5999], ["Mg", 0.4565, 0.3905, 0.5795], ["O", 0.2122, 0.0202, 0.9461], ["O", 0.7528, 0.4432, 0.7324], ["O", 0.0663, 0.6797, 0.9704], ["N", 0.4997, 0.7644, 0.5102], ["O", 0.6286, 0.8354, 0.8134], ["Mg", 0.6371, 0.8678, 0.4917], ["Mg", 0.0496, 0.9579, 0.7164], ["Mg", 0.5887, 0.392, 0.7476], ["Mg", 0.1113, 0.1455, 0.6207], ["Mg", 0.7491, 0.3215, 0.8908], ["O", 0.4705, 0.3874, 0.7946], ["Mg", 0.7915, 0.2214, 0.5385], ["O", 0.8272, 0.634, 0.5989], ["Mg", 0.1928, 0.9641, 0.4802], ["Mg", 0.9796, 0.6253, 0.5752], ["O", 0.9364, 0.8766, 0.9766], ["Mg", 0.0114, 0.3545, 0.9107], ["O", 0.6753, 0.4147, 0.9406], ["Mg", 0.8225, 0.5778, 0.857], ["O", 0.1649, 0.3228, 0.5132], ["O", 0.0485, 0.0617, 0.766], ["Mg", 0.0383, 0.0273, 0.9534], ["Mg", 0.8339, 0.5505, 0.6493], ["Mg", 0.0535, 0.1204, 0.8811], ["Mg", 0.5811, 0.4147, 0.8367], ["Mg", 0.4171, 0.7645, 0.9238], ["Mg", 0.3544, 0.5069, 0.8059], ["O", 0.9545, 0.1977, 0.6188], ["N", 0.044, 0.0377, 0.4694], ["Mg", 0.2813, 0.0575, 0.658], ["N", 0.6086, 0.6562, 0.9727], ["O", 0.3779, 0.138, 0.6961], ["O", 0.6807, 0.1187, 0.569], ["O", 0.0829, 0.5528, 0.4567], ["Mg", 0.9306, 0.0546, 0.5861], ["Mg", 0.7523, 0.9804, 0.6655], ["O", 0.7033, 0.9293, 0.9488], ["N", 0.2974, 0.4564, 0.6055], ["Mg", 0.6182, 0.7305, 0.6454], ["Mg", 0.1857, 0.0978, 0.7973], ["Mg", 0.822, 0.5061, 0.9332], ["Mg", 0.3121, 0.2446, 0.5079], ["O", 0.5571, 0.5351, 0.5915], ["O", 0.7697, 0.8947, 0.527], ["O", 0.4134, 0.9961, 0.5648]]}, "structure_after_r2scan": {"lattice_angstrom": [[11.771, 0.0, 0.0], [0.0, 11.771, 0.0], [0.0, 0.0, 34.657]], "sites_fractional": [["Al", 0.9808, 0.9986, 0.4255], ["In", 0.2686, 0.2687, 0.412], ["Al", 0.9808, 0.4914, 0.4288], ["In", 0.2795, 0.783, 0.4171], ["Al", 0.4754, 0.9866, 0.4347], ["In", 0.7615, 0.274, 0.4345], ["Al", 0.4605, 0.4587, 0.4291], ["In", 0.7815, 0.7856, 0.4157], ["As", 0.0986, 0.3718, 0.3817], ["As", 0.3953, 0.1162, 0.3827], ["As", 0.106, 0.8737, 0.3827], ["As", 0.3912, 0.6204, 0.3851], ["As", 0.6076, 0.3673, 0.385], ["As", 0.8788, 0.1397, 0.3847], ["As", 0.6008, 0.8798, 0.3854], ["As", 0.8891, 0.6249, 0.3811], ["Al", 0.9938, 0.2464, 0.3388], ["In", 0.2483, 0.9988, 0.3402], ["Al", 0.0003, 0.7462, 0.3385], ["In", 0.245, 0.5, 0.3413], ["Al", 0.5047, 0.2489, 0.3396], ["In", 0.7464, 0.0061, 0.3427], ["Al", 0.5021, 0.7504, 0.3402], ["In", 0.7431, 0.4961, 0.3421], ["As", 0.1142, 0.125, 0.2972], ["As", 0.3858, 0.375, 0.2972], ["As", 0.1142, 0.625, 0.2972], ["As", 0.3858, 0.875, 0.2972], ["As", 0.6142, 0.125, 0.2972], ["As", 0.8858, 0.375, 0.2972], ["As", 0.6142, 0.625, 0.2972], ["As", 0.8858, 0.875, 0.2972], ["Al", 0.0, 0.0, 0.2547], ["In", 0.25, 0.25, 0.2547], ["Al", 0.0, 0.5, 0.2547], ["In", 0.25, 0.75, 0.2547], ["Al", 0.5, 0.0, 0.2547], ["In", 0.75, 0.25, 0.2547], ["Al", 0.5, 0.5, 0.2547], ["In", 0.75, 0.75, 0.2547], ["As", 0.1142, 0.375, 0.2123], ["As", 0.3858, 0.125, 0.2123], ["As", 0.1142, 0.875, 0.2123], ["As", 0.3858, 0.625, 0.2123], ["As", 0.6142, 0.375, 0.2123], ["As", 0.8858, 0.125, 0.2123], ["As", 0.6142, 0.875, 0.2123], ["As", 0.8858, 0.625, 0.2123], ["Al", 0.0, 0.25, 0.1698], ["In", 0.25, 0.0, 0.1698], ["Al", 0.0, 0.75, 0.1698], ["In", 0.25, 0.5, 0.1698], ["Al", 0.5, 0.25, 0.1698], ["In", 0.75, 0.0, 0.1698], ["Al", 0.5, 0.75, 0.1698], ["In", 0.75, 0.5, 0.1698], ["As", 0.1142, 0.125, 0.1274], ["As", 0.3858, 0.375, 0.1274], ["As", 0.1142, 0.625, 0.1274], ["As", 0.3858, 0.875, 0.1274], ["As", 0.6142, 0.125, 0.1274], ["As", 0.8858, 0.375, 0.1274], ["As", 0.6142, 0.625, 0.1274], ["As", 0.8858, 0.875, 0.1274], ["Al", 0.0056, 0.0038, 0.0822], ["In", 0.2461, 0.2531, 0.0827], ["Al", 0.0041, 0.4981, 0.0817], ["In", 0.2554, 0.742, 0.0852], ["Al", 0.502, 0.001, 0.0858], ["In", 0.7534, 0.2465, 0.083], ["Al", 0.4982, 0.5014, 0.0863], ["In", 0.7572, 0.7429, 0.0868], ["As", 0.1289, 0.3891, 0.0342], ["As", 0.376, 0.1124, 0.044], ["As", 0.1325, 0.8785, 0.0427], ["As", 0.3973, 0.627, 0.0417], ["As", 0.6013, 0.3686, 0.045], ["As", 0.8956, 0.1352, 0.0336], ["As", 0.6276, 0.8772, 0.0477], ["As", 0.8834, 0.6215, 0.0387], ["Al", 0.0056, 0.2768, 0.9863], ["In", 0.3045, 0.9508, 0.996], ["Al", 0.0044, 0.7672, 0.0032], ["In", 0.3286, 0.4823, 0.9872], ["Al", 0.4768, 0.2424, 0.0014], ["In", 0.7841, 0.96, 0.0025], ["Al", 0.5216, 0.7602, 0.001], ["In", 0.6925, 0.5328, 0.0061], ["Mg", 0.3176, 0.3098, 0.6394], ["Mg", 0.6071, 0.6333, 0.4857], ["Mg", 0.241, 0.2071, 0.9414], ["Mg", 0.2009, 0.7622, 0.7586], ["Mg", 0.149, 0.5162, 0.629], ["Mg", 0.4472, 0.2865, 0.9113], ["Mg", 0.287, 0.7678, 0.8453], ["O", 0.8365, 0.9356, 0.616], ["O", 0.0506, 0.7721, 0.736], ["Mg", 0.4449, 0.1597, 0.5873], ["Mg", 0.0525, 0.3703, 0.6941], ["N", 0.3531, 0.3677, 0.4524], ["N", 0.6995, 0.2661, 0.4914], ["Mg", 0.5131, 0.5652, 0.6962], ["Mg", 0.2108, 0.4491, 0.4771], ["Mg", 0.3927, 0.0049, 0.7365], ["O", 0.8901, 0.2987, 0.7905], ["O", 0.0515, 0.7596, 0.6039], ["O", 0.8379, 0.6719, 0.911], ["Mg", 0.5892, 0.1423, 0.5191], ["Mg", 0.7465, 0.2135, 0.7967], ["Mg", 0.6731, 0.0851, 0.7314], ["Mg", 0.7773, 0.9042, 0.8307], ["O", 0.3473, 0.8184, 0.7329], ["Mg", 0.1981, 0.439, 0.5559], ["Mg", 0.7022, 0.2576, 0.9631], ["O", 0.4554, 0.6783, 0.6604], ["O", 0.2932, 0.2858, 0.8891], ["Mg", 0.5314, 0.6161, 0.859], ["Mg", 0.8934, 0.9902, 0.4971], ["O", 0.921, 0.8534, 0.8101], ["O", 0.3477, 0.9195, 0.4505], ["O", 0.7249, 0.7366, 0.4681], ["O", 0.6702, 0.5741, 0.6678], ["O", 0.2705, 0.5836, 0.7629], ["Mg", 0.2581, 0.0466, 0.5665], ["O", 0.9526, 0.2495, 0.7107], ["Mg", 0.4142, 0.6886, 0.7677], ["Mg", 0.7949, 0.4286, 0.5031], ["Mg", 0.5602, 0.814, 0.7204], ["O", 0.3049, 0.8868, 0.6424], ["N", 0.1058, 0.0234, 0.6691], ["Mg", 0.609, 0.426, 0.6439], ["O", 0.8817, 0.9598, 0.7134], ["O", 0.2062, 0.8115, 0.5099], ["Mg", 0.8933, 0.7733, 0.6241], ["Mg", 0.807, 0.0112, 0.9109], ["Mg", 0.5204, 0.2232, 0.6804], ["N", 0.983, 0.963, 0.898], ["Mg", 0.09, 0.5774, 0.862], ["Mg", 0.0829, 0.1639, 0.5083], ["O", 0.1011, 0.984, 0.5805], ["O", 0.8951, 0.692, 0.6744], ["O", 0.2213, 0.4743, 0.8396], ["Mg", 0.5421, 0.3517, 0.4939], ["O", 0.8241, 0.3754, 0.558], ["Mg", 0.6978, 0.7533, 0.933], ["O", 0.6917, 0.9702, 0.8721], ["Mg", 0.9519, 0.7064, 0.7821], ["Mg", 0.9511, 0.1163, 0.6761], ["Mg", 0.1139, 0.662, 0.4963], ["O", 0.3836, 0.7161, 0.5792], ["O", 0.52, 0.3974, 0.6978], ["O", 0.5664, 0.7294, 0.897], ["Mg", 0.1909, 0.6552, 0.929], ["Mg", 0.5363, 0.5327, 0.9359], ["O", 0.8729, 0.4171, 0.4518], ["O", 0.405, 0.658, 0.8247], ["Mg", 0.1275, 0.4844, 0.7855], ["N", 0.9769, 0.5513, 0.8143], ["O", 0.2491, 0.0892, 0.5124], ["Mg", 0.3158, 0.7545, 0.6772], ["N", 0.8756, 0.4262, 0.8836], ["O", 0.123, 0.4973, 0.9167], ["O", 0.5526, 0.9683, 0.7418], ["Mg", 0.2913, 0.4598, 0.8954], ["Mg", 0.1345, 0.8903, 0.6296], ["N", 0.0643, 0.2022, 0.945], ["Mg", 0.0553, 0.5182, 0.9714], ["O", 0.9964, 0.4719, 0.655], ["Mg", 0.337, 0.6965, 0.5259], ["Mg", 0.0364, 0.6352, 0.6963], ["N", 0.2805, 0.1571, 0.6117], ["N", 0.3528, 0.5911, 0.9349], ["N", 0.7087, 0.1431, 0.6774], ["O", 0.1951, 0.8518, 0.8062], ["Mg", 0.2287, 0.5059, 0.7137], ["Mg", 0.6171, 0.1197, 0.8722], ["O", 0.7294, 0.5767, 0.5223], ["O", 0.0502, 0.4966, 0.7337], ["Mg", 0.0859, 0.8315, 0.5526], ["Mg", 0.8206, 0.7229, 0.5153], ["O", 0.862, 0.9227, 0.4421], ["Mg", 0.6662, 0.6807, 0.7901], ["O", 0.4842, 0.1187, 0.908], ["N", 0.5621, 0.6496, 0.744], ["O", 0.5488, 0.4951, 0.4666], ["O", 0.163, 0.3084, 0.7794], ["Mg", 0.9047, 0.9821, 0.7712], ["O", 0.6695, 0.5607, 0.8319], ["Mg", 0.5515, 0.0177, 0.9526], ["Mg", 0.424, 0.9185, 0.5124], ["Mg", 0.0189, 0.2198, 0.7644], ["O", 0.7737, 0.3756, 0.639], ["O", 0.2238, 0.3481, 0.6931], ["Mg", 0.4709, 0.1987, 0.7934], ["O", 0.4981, 0.4514, 0.8846], ["O", 0.0564, 0.4768, 0.5815], ["O", 0.3251, 0.1143, 0.7747], ["Mg", 0.7309, 0.5134, 0.5743], ["O", 0.378, 0.8762, 0.8801], ["O", 0.1983, 0.6261, 0.6759], ["O", 0.7572, 0.0414, 0.7886], ["O", 0.984, 0.7134, 0.5267], ["Mg", 0.5958, 0.9777, 0.7949], ["N", 0.5202, 0.2783, 0.6245], ["Mg", 0.3792, 0.0514, 0.8683], ["N", 0.4466, 0.8691, 0.9715], ["O", 0.5857, 0.1593, 0.9824], ["Mg", 0.6849, 0.2109, 0.6205], ["Mg", 0.5559, 0.8661, 0.8648], ["Mg", 0.9328, 0.3641, 0.6051], ["O", 0.5451, 0.0081, 0.4798], ["O", 0.9394, 0.4017, 0.966], ["O", 0.7485, 0.1708, 0.9174], ["O", 0.5037, 0.069, 0.8297], ["O", 0.6675, 0.2627, 0.8447], ["O", 0.0532, 0.2675, 0.8603], ["Mg", 0.9514, 0.3745, 0.8354], ["Mg", 0.7938, 0.3019, 0.6925], ["Mg", 0.9723, 0.7859, 0.9202], ["O", 0.6853, 0.8309, 0.684], ["O", 0.8066, 0.6874, 0.7556], ["Mg", 0.8966, 0.4541, 0.7629], ["Mg", 0.547, 0.6998, 0.5631], ["Mg", 0.3976, 0.5906, 0.6137], ["O", 0.2378, 0.5649, 0.517], ["Mg", 0.4254, 0.8622, 0.602], ["Mg", 0.2017, 0.2994, 0.8391], ["N", 0.1389, 0.7506, 0.8828], ["Mg", 0.2095, 0.9199, 0.8997], ["Mg", 0.2681, 0.2305, 0.7342], ["N", 0.4665, 0.2617, 0.5359], ["N", 0.3834, 0.3171, 0.9672], ["O", 0.612, 0.2163, 0.7606], ["O", 0.9287, 0.1171, 0.5344], ["Mg", 0.0516, 0.8663, 0.8455], ["Mg", 0.7181, 0.5881, 0.7215], ["Mg", 0.8338, 0.796, 0.7118], ["O", 0.207, 0.0478, 0.8584], ["Mg", 0.7071, 0.9388, 0.577], ["O", 0.5984, 0.8214, 0.5995], ["Mg", 0.4616, 0.3855, 0.5801], ["O", 0.2163, 0.014, 0.9469], ["O", 0.7546, 0.4284, 0.7336], ["O", 0.0653, 0.6843, 0.9664], ["N", 0.5048, 0.7609, 0.509], ["O", 0.6325, 0.8266, 0.815], ["Mg", 0.6421, 0.8643, 0.4914], ["Mg", 0.0555, 0.9417, 0.717], ["Mg", 0.5888, 0.38, 0.7486], ["Mg", 0.1169, 0.1347, 0.6215], ["Mg", 0.7685, 0.3022, 0.8865], ["O", 0.4725, 0.379, 0.7964], ["Mg", 0.7993, 0.219, 0.5397], ["O", 0.8321, 0.6284, 0.5992], ["Mg", 0.1972, 0.9635, 0.4802], ["Mg", 0.9837, 0.6202, 0.5747], ["O", 0.938, 0.8778, 0.977], ["Mg", 0.0196, 0.3519, 0.9106], ["O", 0.6844, 0.4252, 0.95], ["Mg", 0.8284, 0.5708, 0.856], ["O", 0.17, 0.3196, 0.5126], ["O", 0.0561, 0.052, 0.7677], ["Mg", 0.0432, 0.022, 0.9542], ["Mg", 0.8381, 0.5451, 0.65], ["Mg", 0.0641, 0.1178, 0.8831], ["Mg", 0.5878, 0.4067, 0.8377], ["Mg", 0.4233, 0.7614, 0.9255], ["Mg", 0.356, 0.5009, 0.807], ["O", 0.9611, 0.1894, 0.6203], ["N", 0.0491, 0.0387, 0.4686], ["Mg", 0.2873, 0.0506, 0.6593], ["N", 0.6091, 0.6574, 0.9739], ["O", 0.38, 0.1326, 0.6985], ["O", 0.6885, 0.1142, 0.5694], ["O", 0.0883, 0.5507, 0.4556], ["Mg", 0.9347, 0.0498, 0.5864], ["Mg", 0.7535, 0.9745, 0.665], ["O", 0.7065, 0.9272, 0.9494], ["N", 0.3027, 0.451, 0.6051], ["Mg", 0.6221, 0.722, 0.6449], ["Mg", 0.199, 0.0245, 0.8], ["Mg", 0.8289, 0.5005, 0.9323], ["Mg", 0.3182, 0.2416, 0.508], ["O", 0.5626, 0.5317, 0.5914], ["O", 0.7753, 0.8919, 0.5265], ["O", 0.4189, 0.9902, 0.5645]]}, "definitions": "The barrier for holes is the channel's valence edge less the insulator's, and that for electrons is the insulator's conduction edge less the channel's. By our own rule, the glass's valence edge passes over one filled level for every 20 anions, which in oxides usually puts it 0.2 to 0.7 eV under the highest, and with nitrogen can put it further. Its conduction edge passes over up to as many empty levels that are spread over fewer than ten atoms.", "run_times": ["r²SCAN and HSE06 on the channel's crystal in our DFT code (8 atoms): 322 s on 16 vCPUs (Intel Xeon).", "melt, quench and vibrations of the glass with PET-MAD, 6 runs (136 atoms): 2,658 to 3,147 s each on 4 vCPUs (AMD EPYC).", "r²SCAN relaxation of the glass in our DFT code, 6 runs (136 atoms): 67 to 724 s each on 16 vCPUs (AMD EPYC, Intel Xeon).", "levels of the glass in our DFT code, once with HSE06 and twice with dielectric-dependent PBE0, 6 runs (136 atoms): 313 to 885 s each on 16 vCPUs (AMD EPYC, Intel Xeon).", "melt and quench of the insulator on the channel with PET-MAD, 10 runs (286 atoms): 652 to 2,555 s each on 16 vCPUs (AMD EPYC, Intel Xeon).", "r²SCAN relaxation of the stack in our DFT code, 10 runs (286 atoms): 319 to 867 s each on 16 vCPUs (AMD EPYC, Intel Xeon)."]}